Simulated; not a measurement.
{"formula": "Bi2MgMnO6", "space_group": "R3", "property": "refractive index and optical absorption", "method": {"name": "r²SCAN+U by independent particles, moved to HSE06's gap, without excitons, local fields, phonons or spin–orbit coupling", "program": "dft", "known_error": "We have no test on magnets, and in our tests on 54 other crystals with direct gaps over 1.2 eV, it missed the refractive index measured below the gap by 3% on average."}, "notes": ["In a magnet one shift for all transitions is crude, and those within an ion's own shell, which colour many such crystals, are missing. If p, d or f levels of Bi form a band edge, spin–orbit coupling mixes them, which can brighten a weak or forbidden transition, though not one that parity forbids.", "Spin–orbit coupling, which is left out, narrows the band gap by an estimated 0.08 eV, and may move the onsets by as much.", "The onsets share the error of HSE06's gap. In our tests on 44 magnetic insulators of 3d metals, HSE06 missed the measured gap, mostly an edge of absorption, by 0.7 eV on average, and was usually too wide.", "The remaining notes are on the crystal's structure and ground state.", "In our tests on oxides, the gap in r²SCAN with a U missed measured ones by 0.5 eV on average, and was about as often too wide as too narrow.", "r²SCAN+U can choose the wrong magnetic order, or give one to a crystal that really has none."], "caution": "Some of these results are doubtful; see the notes after them.", "values": {"refractive_index_at_long_wavelengths": 2.47, "electronic_permittivity": 6.1, "refractive_index_at_589_nm": 2.6, "refractive_index_at_589_nm_by_polarisation": {"across c": 2.63, "along c": 2.55}, "birefringence_at_long_wavelengths": 0.057, "birefringence_at_589_nm": 0.076, "abbe_number": 14, "onset_of_direct_absorption_at_1_per_μm_eV": 2.99, "onset_above_band_gap_eV": 0.12, "onset_of_direct_absorption_at_10_per_μm_eV": 3.4, "direct_absorption_at_589_nm_per_μm": 0, "efficiency_of_an_ideal_solar_cell_0.5_μm_thick_by_direct_absorption_percent": 4.3}, "structure": {"cell": {"a": 5.511, "c": 13.634}, "sites": [["Bi", "3a", 0, 0, 0], ["Bi", "3a", 0, 0, 0.4987], ["Mg", "3a", 0, 0, 0.225], ["Mn", "3a", 0, 0, 0.7172], ["O", "9b", 0.1075, 0.773, 0.789], ["O", "9b", 0.1162, 0.3635, 0.2947]], "relaxed_in": "r²SCAN+U (U = 1.7 eV on Mn)", "starting_structure": "a calculated one, made by putting other elements into a structure from the Materials Project or the Crystallography Open Database and relaxing it with the learned potential PET-OMat"}, "ground_state": {"method": "r²SCAN+U", "program": "dft", "energy_above_hull_meV_per_atom": 11, "magnetic_order": "antiferromagnetic"}, "notes_on_the_results": {"notes": ["Every transition is moved up by 0.84 eV, which makes the least direct gap 2.97 eV, as in HSE06. The band gap in HSE06 is 2.87 eV, and without phonons nothing is absorbed between the two.", "The transition across r²SCAN+U's least direct gap is weak: its Kane energy 2|p|²/m is 0.57 eV, as a mean over polarisations (0.71 across c and 0.30 along c). That is summed over the 2 transitions within about 0.03 eV of the lowest. The first transition at that point whose mean Kane energy is 1 eV or more lies 1.23 eV higher.", "The polarisations' onsets lie close together: their spread, from where one reaches 1 per μm to where all do, is 0.07 eV.", "Up to 10 eV, the mean ε₂, smoothed, has peaks of 1.7 at 3.5 eV, 6.0 at 4.6 eV, 8.2 at 5.4 eV and 9.6 at 7.1 eV.", "Sunlight (AM1.5G) offers 2.6 mA/cm² above the band gap of 2.87 eV, of which a film 500 nm thick on a mirror, with no reflection at its front, absorbs 1.8 by direct transitions. With only the radiative loss of a perfect absorber with that gap, a film's efficiency would be 4.3%.", "The order of its spins splits polarisations that the given structure makes alike, so the spread of the onsets is unsure, and the birefringence may owe something to that order."]}, "run_times": {"this_property": ["HSE06 single point with band energies (20 atoms, 32 k-points, bands at 1 k-point, spin-polarised): 88 s on 16 vCPUs (AMD EPYC).", "r²SCAN+U single point with independent-particle optics, 2 runs (20 atoms, 200 k-points, spin-polarised): 3.0 min (1 k-point for the optics, 38 empty bands) and 30 min (65 empty bands) on 16 vCPUs (AMD EPYC).", "Together these used 9.1 vCPU-hours."]}}